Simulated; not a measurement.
{"formula": "Dy3Ru4Si12", "space_group": "Cmce", "property": "orbital make-up of the electronic states", "method": {"name": "r²SCAN, with Löwdin's projections of the states", "program": "our DFT code", "known_error": "In our tests on 61 crystals, our DFT code and VASP agreed within 0.05 eV on a centre and 1 point on a share nine times in ten, but another choice of orbitals often changes a share by 10 to 60% of itself, and typically moves a centre by 0.1 eV, or by 0.3 for an early metal's d and 0.7 for a metal's p."}, "notes": ["Our DFT code projects the states on free atoms' orbitals, made orthogonal by Löwdin's method, and our own script averages over energy, so counts and shares are approximate.", "A shell's centre is the mean energy of the middle 80% of its filled states, over all its element's atoms, and its marks are the means around their 10% and 90% points. Its count includes its share of the bonds, so a formally empty shell has one too.", "Energies are from the Fermi level, and states are counted down to −12 eV, or −17 for Dy 5d and Si 3p. A shell may have gaps between its marks, so its centre is a mean and needn't be a level. Weight in a distant band can pull a mark far out, and the centre too.", "Densities of states are of both spins, and are converged to about 5%, except beside narrow peaks and in dips. Those at the Fermi level are averaged over about 0.1 eV, so beside a steep edge they take in its tail.", "The rest of the states lies in shells that aren't named, such as most elements' outer s, or in no orbital, as between the atoms. Most metals' empty p shells aren't projected on, so their neighbours' counts and shares take in part of that weight.", "The d shell of Dy is wide enough to take in part of the neighbours' states, so its weight in the filled states and at the Fermi level can be too high.", "The remaining notes are on the crystal's structure and ground state.", "Dy is calculated as trivalent, with its 4f electrons held in the core, so their moment and levels are left out. Its PAW file is pslibrary's, regenerated with an added f projector that was set by agreement with VASP."], "values": {"filled_shells": {"Dy 5d": {"electrons_per_atom": 2.2, "centre_eV": -3.75, "lower_mark_eV": -8.7, "upper_mark_eV": -1.1}, "Ru 4d": {"electrons_per_atom": 7.6, "centre_eV": -3.3, "lower_mark_eV": -6.0, "upper_mark_eV": -1.4}, "Si 3p": {"electrons_per_atom": 2.7, "centre_eV": -4.61, "lower_mark_eV": -9.5, "upper_mark_eV": -1.5}}, "states_at_the_fermi_level_per_eV_per_atom": 0.21, "mean_states_per_eV_per_atom_in_ranges_from_the_fermi_level": {"−1.5 to 0 eV": 0.28, "−0.3 to 0 eV": 0.18, "0 to 0.3 eV": 0.19, "0 to 1.5 eV": 0.38}, "shares_at_the_fermi_level_percent": {"Si 3p": 33, "Ru 4d": 30, "Dy 5d": 23, "the rest": 14}, "states_at_the_fermi_level_per_eV_per_atom_of_its_element": {"Dy 5d": 0.3, "Ru 4d": 0.3, "Si 3p": 0.11}}, "structure": {"cell": {"a": 18.441, "b": 8.098, "c": 8.102}, "sites": [["Dy", "4a", 0, 0, 0], ["Dy", "8e", 0.25, 0.2468, 0.25], ["Ru", "8d", 0.169, 0, 0], ["Ru", "8f", 0, 0.127, 0.6272], ["Si", "8d", 0.2945, 0, 0], ["Si", "8f", 0, 0.1662, 0.3341], ["Si", "16g", 0.1172, 0.0042, 0.7273], ["Si", "16g", 0.1172, 0.2273, 0.5055]], "relaxed_in": "r²SCAN", "starting_structure": "a calculated one from the Materials Project"}, "ground_state": {"method": "r²SCAN", "program": "our DFT code", "energy_above_hull_meV_per_atom": 3, "magnetic_order_without_4f_moments": "none"}, "notes_on_the_results": {"notes": ["Within 1.5 eV of the Fermi level the density of states, per eV and atom and averaged over about 0.1 eV, is highest (0.52) at +0.65 eV. Within 1.5 eV of the Fermi level it is lowest (0.079) at −0.35 eV."]}, "run_times": {"this_property": ["Our DFT code, r²SCAN single point with density of states (38 atoms, 5×5×5 k-mesh, 648-point k-mesh for the density of states): 2.1 min on 16 vCPUs (AMD EPYC)."]}}